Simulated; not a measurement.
{"formula": "CrIr5", "space_group": "Cmmm", "property": "magnetic ground state among collinear orders", "method": {"name": "r²SCAN", "program": "dft", "known_error": "On metals of V to Ni other than oxides and halides in our tests, it told rightly whether a magnet has a net moment or is an antiferromagnet in 82 of 96, made strong magnets' net moments 14% too large on average, and gave moments to 13 of 22 that have no magnetic order. Its competing phases and elements may have used one too. Put on one zero, their energies agreed within 0.13 meV per atom in nine of ten, but about one magnetic run in fifty ended in another state."}, "notes": ["The moments are spins alone, and a site's is that within a sphere whose radius is about 0.4 of its atom's shortest bond.", "A label such as Ir1 counts that element's sites, in the structure's order.", "The values with spin–orbit coupling rest on a further run, with no atom moved and the spins started along c. All the others leave it out.", "The polarisation is averaged over about 0.1 eV.", "Moments that are too large can reverse the polarisation's sign, as they do in iron.", "r²SCAN puts the magnetic metals Cr, Fe and Co too low in energy beside many of their compounds, so one that has been made can seem unstable, most of all where that element is among its competing phases.", "In our tests r²SCAN made most magnetic metals' net moments too large, a few by over half. A weak moment can be several times too large, and even a large one may not be real."], "caution": "Some of these results are doubtful; see the notes after them.", "structure": {"cell": {"a": 3.816, "b": 11.463, "c": 3.821}, "sites": [["Cr", "2a", 0, 0, 0], ["Ir", "2c", 0.5, 0, 0.5], ["Ir", "4i", 0, 0.3367, 0], ["Ir", "4j", 0, 0.1656, 0.5]], "relaxed_in": "r²SCAN", "starting_structure": "a calculated one from the Alexandria database"}, "values": {"magnetic_order": "ferromagnetic", "kind_of_order_is_decided_in_this_method": true, "net_moment_μB_per_formula_unit": 1.08, "magnetisation_T": 0.15, "site_moments_μB": {"Cr": 2.27, "Ir1": -0.18, "Ir2": -0.27, "Ir3": -0.26}, "spin_polarisation_at_fermi_level_percent": 28, "with_spin_orbit": {"sizes_of_spin_moments_μB": {"Cr": 2.3, "Ir": 0.21}, "net_spin_moment_μB_per_formula_unit": 1.31}, "without_it_on_the_same_k_points": {"sizes_of_spin_moments_μB": {"Cr": 2.3, "Ir": 0.22}, "net_spin_moment_μB_per_formula_unit": 1.24}, "list_of_orders": [{"order": "parallel spins", "energy_meV_per_magnetic_atom": 0}, {"order": "spins opposed in none of the Cr–Cr pairs at 3.82 Å and half at 6.04 Å", "energy_meV_per_magnetic_atom": 26}, {"order": "spins opposed in none of the Cr–Cr pairs at 3.82 Å and all at 6.04 Å", "energy_meV_per_magnetic_atom": 44}, {"order": "spins opposed in all of the Cr–Cr pairs at 3.82 Å and half at 6.04 Å", "energy_meV_per_magnetic_atom": 87}]}, "ground_state": {"method": "r²SCAN", "program": "dft", "energy_above_hull_meV_per_atom": 22}, "notes_on_the_results": {"notes": ["By their coarse meshes of k-points, the list's energies can be several meV off.", "The opposed moments on Ir are too small to count in the order's name, and over 0.5 μB they would make it ferrimagnetic.", "This is the lowest state found from eight collinear starts. The list's distances and energies, per Cr, are from rougher runs with fewer k-points, on the structure relaxed from parallel spins. With the two compared states relaxed and with the full k-points, the best other state of short period lies 38 meV per Cr higher. An order that turns over less often, as with two layers up and two down, lies closer to parallel spins, at +20 meV per Cr with the full k-points, but isn't counted as the best other state. The list leaves out further states, from +167 up."]}}